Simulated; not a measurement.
{"material": "Fd-3m C(111) on P-6m2 WN(0001)", "what": "A dielectric film's permittivity, and the inverse capacitance of its ideal interface, calculated in r²SCAN+rVV10", "check_against_measurements": "The interface capacitance from this method failed its check against measurements, so it is only an ideal, abrupt interface's and shouldn't be taken for a real device's. On six measured capacitors it did worse than guessing, being about 60 m²/F too low for two of amorphous Al₂O₃, for which sapphire stood in, and from 7 too low to 9 too high for the others. The permittivities were far better than guessing, but also missed the bars that were set beforehand: the static one through a few crystals with soft modes, and the electronic one narrowly.", "cell": {"method": "Both lattices are from r²SCAN+rVV10 in VASP, and the electrode is strained to fit the film. This is the pair's smallest fit, whose faces needn't be those that would grow. The learned potential PET-MAD, with D3's dispersion, relaxed 32 placings and chose the endings and how the two lie. r²SCAN+rVV10 in our DFT code then relaxed the stack to 0.01 eV/Å, within any symmetry that it nearly had, and with the electrode's last 3 Å held where that potential left it. The DFT runs have no spin. It wasn't searched for unstable modes, and nothing tests whether the two would react.", "film": {"bulk_lattice_lengths_A": [3.559, 3.559, 3.559], "atoms": 92, "thickness_between_outer_atoms_A": 22.2, "plane_at_the_interface_before_relaxing": "4 C"}, "electrode": {"bulk_lattice_lengths_A": [2.845, 2.845, 2.888], "atoms": 24, "thickness_between_outer_atoms_A": 9.8, "plane_at_the_interface_before_relaxing": "3 W", "strain_in_the_plane": "+2.1% and +2.1%"}, "shortest_distance_across": "2.16 Å, from the electrode's W to the film's C"}, "warnings": ["Hydrogen closes the film's outer face."], "definitions": "The permittivity is along the film's normal. For a film of thickness t, 1/C per area is t/(ε ε₀) plus this one interface's inverse capacitance, and a capacitor's other interface adds its own. t counts from where the film would begin if all its atoms had the density of its middle, and each Å by which that plane is moved into the film adds 11.29/ε m²/F. A negative value only means that the film acts thinner than t. The added oxide thickness is the same quantity in Å of SiO₂. The electrode's imperfect screening is included. A small part of that, the Fermi level's rise within its bands, was worked out from its levels outside the program. Here t counts from 1.14 Å above the electrode's highest atom. Our DFT code's own output counts t from the input's dielectric_boundary, midway between the two sides, and lacks that small part, so it prints another value.", "with_relaxed_ions": {"method": "r²SCAN+rVV10, on 6×6 k-points with 0.15 eV of Gaussian smearing. A charged sheet over the film draws in 3×10¹² electrons per cm², and the values come from a straight line through the potential's change in the film. The ions relax in its field, at 0 K, with the film free along its normal and in shear but clamped in its plane. Constant forces cancel those that the first relaxation left.", "program": "Our DFT code (PAW, 500 eV)", "known_error": "The permittivity was a median of 4% from measurements at room temperature, on 39 crystals, but four of the five measured above 30 came out 18 to 110% too high. The inverse capacitance failed its check, and in trials on about 40 stacks a thicker film, a tighter relaxation or an electrode's finer k-mesh moved it by up to 0.8 m²/F, but for one that then fell into another structure.", "warnings": ["Some of these results are doubtful; see the notes after them."], "errors_from_the_lines_bend_and_any_leak_alone": {"permittivity": 0.1, "inverse_capacitance_m2_per_F": 0.4}, "static_permittivity": 5.92, "inverse_interface_capacitance_m2_per_F": -3.2, "added_oxide_thickness_A": -1.1, "notes_on_the_results": {"warnings": ["The gate stack's results may be inaccurate because the permittivity varies by 1.9% near the middle of the film. Use a thicker film of one material."]}}, "with_frozen_ions": {"method": "r²SCAN+rVV10, on 6×6 k-points with 0.15 eV of Gaussian smearing. A charged sheet over the film draws in 3×10¹² electrons per cm², and the values come from a straight line through the potential's change in the film. The ions are frozen.", "program": "Our DFT code (PAW, 500 eV)", "known_error": "The permittivity was 5% too high on average, against 36 measured crystals. This inverse capacitance wasn't compared with measurements. A k-mesh twice as fine moved it by up to 0.3 m²/F on ten electrodes. VASP repeated it within 0.5 on five of the six stacks that had a value in both codes.", "warnings": ["Some of these results are doubtful; see the notes after them."], "errors_from_the_lines_bend_and_any_leak_alone": {"permittivity": 0.1, "inverse_capacitance_m2_per_F": 0.5}, "electronic_permittivity": 5.93, "inverse_interface_capacitance_m2_per_F": -3.0, "added_oxide_thickness_A": -1.0, "notes_on_the_results": {"warnings": ["The gate stack's results may be inaccurate because the permittivity varies by 2.0% near the middle of the film. Use a thicker film of one material."]}}, "bulk_crystal": {"method": "The dielectric response of the film's bulk crystal in r²SCAN+rVV10, along the film's normal, at 0 K and in a fixed cell", "program": "our DFT code", "known_error": "Against measurements, the electronic value was 5% too high on average (41 crystals). The static one was a median of 5% off (43), but up to 60% too high where a mode is soft, and over three times too high in rutile.", "pressure_at_this_lattice_GPa": -0.5, "static_permittivity": 5.79, "electronic_permittivity": 5.79}, "structure": {"about": "As relaxed above. The first 92 atoms are the film's.", "cell_in_the_plane_A": [[5.033, 0.0], [-2.516, 4.359]], "symbols": "C C C C C C C C C C C C C C C C C C C C C C H C C C C C C C C C C C C C C C C C C C C C C H C C C C C C C C C C C C C C C C C C C C C C H C C C C C C C C C C C C C C C C C C C C C C H N W N W N W N W N W N W N W N W N W N W N W N W", "positions_A": "0.00 0.00 38.70; 1.26 0.73 38.22; 1.26 0.73 36.67; 0.00 1.45 36.16; 0.00 1.45 34.62; 0.00 0.00 34.10; 0.00 0.00 32.56; 1.26 0.73 32.05; 1.26 0.73 30.51; 0.00 1.45 29.99; 0.00 1.45 28.45; 0.00 0.00 27.94; 0.00 0.00 26.40; 1.26 0.73 25.89; 1.26 0.73 24.34; 0.00 1.45 23.83; 0.00 1.45 22.29; 0.00 0.00 21.78; 2.51 4.36 20.23; 1.25 0.73 19.73; 1.25 0.72 18.18; 0.02 1.47 17.65; 0.00 0.00 39.81; -1.26 2.18 38.70; 0.00 2.91 38.22; 0.00 2.91 36.67; -1.26 3.63 36.16; -1.26 3.63 34.62; -1.26 2.18 34.10; -1.26 2.18 32.56; 0.00 2.91 32.05; 0.00 2.91 30.51; -1.26 3.63 29.99; -1.26 3.63 28.45; -1.26 2.18 27.94; -1.26 2.18 26.40; 0.00 2.91 25.89; 0.00 2.91 24.34; -1.26 3.63 23.83; -1.26 3.63 22.29; -1.26 2.18 21.78; -1.26 2.18 20.23; 0.00 2.91 19.73; -0.01 2.91 18.18; -1.26 3.63 17.68; -1.26 2.18 39.81; 2.51 0.00 38.70; 3.77 0.73 38.22; 3.77 0.73 36.67; 2.51 1.45 36.16; 2.51 1.45 34.62; 2.51 0.00 34.10; 2.51 0.00 32.56; 3.77 0.73 32.05; 3.77 0.73 30.51; 2.51 1.45 29.99; 2.51 1.45 28.45; 2.51 0.00 27.94; 2.51 0.00 26.40; 3.77 0.73 25.89; 3.77 0.73 24.35; 2.51 1.45 23.83; 2.51 1.45 22.29; 2.52 0.00 21.78; 0.00 4.36 20.23; 3.77 0.73 19.71; 3.77 0.73 18.13; 2.49 1.46 17.65; 2.51 0.00 39.81; 1.26 2.18 38.70; 2.51 2.91 38.22; 2.51 2.91 36.67; 1.26 3.63 36.16; 1.26 3.63 34.62; 1.26 2.18 34.10; 1.26 2.18 32.56; 2.51 2.91 32.05; 2.51 2.91 30.51; 1.26 3.63 29.99; 1.26 3.63 28.45; 1.26 2.18 27.94; 1.26 2.18 26.40; 2.51 2.91 25.89; 2.51 2.91 24.34; 1.26 3.63 23.83; 1.26 3.63 22.29; 1.26 2.18 21.78; 1.26 2.18 20.24; 2.51 2.90 19.73; 2.53 2.91 18.18; 1.26 3.60 17.65; 1.26 2.18 39.81; 0.42 0.73 6.00; 1.26 2.18 7.10; 0.42 0.73 8.65; 1.26 2.18 10.00; 0.41 0.73 11.40; 1.26 2.18 12.87; 0.42 0.72 14.20; 1.26 2.18 15.76; 2.93 2.18 6.00; -1.26 3.63 7.10; 2.93 2.18 8.65; -1.26 3.63 9.99; 2.93 2.17 11.40; -1.26 3.63 12.75; 2.94 2.19 14.20; -1.26 3.63 15.52; 0.42 3.63 6.00; 3.77 0.73 7.10; 0.42 3.63 8.65; 3.77 0.73 10.00; 0.43 3.63 11.40; 3.77 0.73 12.88; 0.41 3.63 14.20; 3.77 0.73 15.76"}, "run_times": ["structure search with the learned potential PET-MAD and D3 (116 atoms): 618 s on 16 vCPUs (AMD EPYC).", "r²SCAN+rVV10 relaxation of the stack in our DFT code (116 atoms): 108 s on 16 vCPUs (AMD EPYC).", "r²SCAN+rVV10 gating of the stack with frozen ions in our DFT code (116 atoms): 176 s on 16 vCPUs (AMD EPYC).", "r²SCAN+rVV10 gating of the stack with relaxed ions in our DFT code (116 atoms): 705 s on 16 vCPUs (AMD EPYC).", "r²SCAN+rVV10 dielectric response of the bulk crystal in our DFT code (2 atoms): 11 s on 16 vCPUs (AMD EPYC)."]}